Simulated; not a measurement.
{"formula": "BaFe12O19", "space_group": "P6_3/mmc", "property": "relaxed structure and ground state", "method": {"name": "PBE+D3", "program": "dft", "in_general": "The crystal is relaxed with density functional theory in a plane-wave PAW code, using PBE+D3, with spin. That is PBE, a GGA functional, with the D3(BJ) correction for dispersion forces. DFT starts from a learned potential's guess (PET-MAD or PET-OMat) where that lies near the starting structure, and from the starting structure too where the guess goes far. A few collinear magnetic orders are tried wherever a moment survives, and the relaxation keeps the starting symmetry unless such an order lowers it. All this is at 0 K, for perfectly ordered crystals, without zero-point energy, spin–orbit coupling or a Hubbard U.", "caveats": ["The ground state's runs didn't search the filling of the open d or f shell, so a state of lower energy, perhaps with a gap, may have been missed."]}, "caution": "Some of these results are doubtful; see the notes after them.", "values": {"volume_Å3_per_atom": 10.64, "density_g_per_cm3": 5.42, "formation_energy_eV_per_atom": -1.419, "band_gap_eV": 0.0, "magnetic_order": "ferrimagnetic", "net_spin_moment_μB_per_formula_unit": 19.89, "largest_atomic_spin_moment_μB": 3.54}, "structure": {"cell": {"a": 5.838, "c": 23.066}, "sites": [["Ba", "2c", "1/3", "2/3", 0.25], ["Fe", "2a", 0, 0, 0], ["Fe", "2b", 0, 0, 0.25], ["Fe", "4f", "1/3", "2/3", 0.5262], ["Fe", "4f", "1/3", "2/3", 0.6903], ["Fe", "12k", 0.1689, 0.3378, 0.1086], ["O", "4e", 0, 0, 0.1536], ["O", "4f", "1/3", "2/3", 0.0552], ["O", "6h", 0.8165, 0.633, 0.25], ["O", "12k", 0.1586, 0.3172, 0.5522], ["O", "12k", 0.5015, 0.003, 0.151]], "relaxed_in": "PBE+D3", "starting_structure": "a measured one from the Crystallography Open Database", "before_relaxation": {"space_group": "P6_3/mmc", "cell": {"a": 5.865, "c": 23.099}, "sites": [["Ba", "2c", "1/3", "2/3", 0.25], ["Fe", "2a", 0, 0, 0], ["Fe", "2b", 0, 0, 0.25], ["Fe", "4f", "1/3", "2/3", 0.528], ["Fe", "4f", "1/3", "2/3", 0.6897], ["Fe", "12k", 0.1666, 0.3332, 0.1083], ["O", "4e", 0, 0, 0.1519], ["O", "4f", "1/3", "2/3", 0.0555], ["O", "6h", 0.812, 0.624, 0.25], ["O", "12k", 0.159, 0.318, 0.5523], ["O", "12k", 0.5, 0, 0.1493]]}}, "measured": ["Measured at an unlisted temperature: a = 5.865 Å and c = 23.099 Å (Collomb et al., Journal of Magnetism and Magnetic Materials, 1986; COD 1008328). The relaxed volume is 1.1% smaller. In the measured cell, the relaxed fractional coordinates put every atom within 0.05 Å of its measured place."], "notes_on_the_results": {"notes": ["Relaxed BaFe₁₂O₁₉: space group P6_3/mmc, 64 atoms in the primitive cell, 10.64 Å³ per atom, 5.42 g/cm³", "Neighbours: Ba has 12 O (6 at 2.85 and 6 at 2.92 Å) [BaO₁₂ anticuboctahedron]. Fe1 and Fe5 have 6 O at 1.95 to 2.11 Å [FeO₆ octahedron, angles 82 to 98°]. Fe2 has 5 O (3 at 1.86 and 2 at 2.22 Å) [FeO₅ trigonal bipyramid]. Fe3 has 4 O (3 at 1.87 and 1 at 1.88 Å) [FeO₄ tetrahedron]. Fe4 has 6 O (3 at 1.90 and 3 at 2.05 Å) [FeO₆ octahedron, angles 80 to 99°]. O1 has 4 Fe (3 at 2.00 and 1 at 2.22 Å). O2 and O4 have 4 Fe at 1.87 to 2.11 Å. O3 has 3 Fe (1 at 1.86 and 2 at 2.05 Å) and 2 Ba at 2.92 Å. O5 has 3 Fe (1 at 1.90 and 2 at 1.95 Å) and 1 Ba at 2.85 Å. The shortest Fe–Fe distance is 2.75 Å and Ba–Fe 3.37 Å.", "Formation energy: −1.419 eV per atom, from bcc Ba (space group Im-3m), ferromagnetic bcc Fe (space group Im-3m) and O₂ molecules.", "D3's coefficients for Fe aren't steady in this crystal. As its lengths go from 85% to 102%, their change moves D3's energy by 20 meV per atom, by the program s-dftd3. In our tests of HSE06+D3, crystals in which it moved by over 8 meV per atom typically came out 2% larger in volume than in r²SCAN+rVV10, and others 3% smaller. So this cell and its energy may be false.", "Magnetism: ferrimagnetic, with a net moment of 19.89 μB per formula unit (μ₀M = 0.681 T). Spins are parallel out to 3.03 Å, and opposed in all of the Fe1–Fe3 pairs at 3.42 Å and in all of the Fe4–Fe5 pairs at 3.47 Å. The moments within atomic spheres, whose radii are about 0.4 of each atom's shortest bond and so grow with it, are Fe1 3.54, Fe2 3.23, Fe3 −3.13, Fe4 −2.91, Fe5 3.46, O1 0.39, O2 0.11, O3 0.09, O4 0.09, O5 0.17 μB.", "This is the lowest state found from 105 collinear starts. On one structure close to the final one, rougher runs with fewer k-points give the states these energies in meV per Fe, by the share of pairs that are opposed: this order (none of Fe4–Fe4 at 2.75 Å, none of Fe5–Fe5 at 2.88 Å, none of Fe1–Fe5 at 3.03 Å, all of Fe1–Fe3 at 3.42 Å, all of Fe4–Fe5 at 3.47 Å and all of Fe2–Fe4 at 3.64 Å), −213; all of Fe4–Fe4 at 2.75 Å, none of Fe5–Fe5 at 2.88 Å, none of Fe1–Fe5 at 3.03 Å, all of Fe1–Fe3 at 3.42 Å, all of Fe4–Fe5 at 3.47 Å and half of Fe2–Fe4 at 3.64 Å, −195; none of Fe4–Fe4 at 2.75 Å, none of Fe5–Fe5 at 2.88 Å, none of Fe1–Fe5 at 3.03 Å, all of Fe1–Fe3 at 3.42 Å, all of Fe4–Fe5 at 3.47 Å and none of Fe2–Fe4 at 3.64 Å, −171; none of Fe4–Fe4 at 2.75 Å, none of Fe5–Fe5 at 2.88 Å, none of Fe1–Fe5 at 3.03 Å, none of Fe1–Fe3 at 3.42 Å, all of Fe4–Fe5 at 3.47 Å and all of Fe2–Fe4 at 3.64 Å, 0. With each relaxed and with the full k-points, this state lies 67 meV per Fe below parallel spins. The list leaves out further states, from −117 up.", "The Fe ions lie on a symmetry axis with their d level partly filled. Uniform strains that split it led to no clearly lower state, but no run started from a Jahn–Teller distortion that alternates from ion to ion. So PBE+D3 could have missed a gap that needs such a distortion, or an order of the orbitals or charges.", "In the relaxed state with parallel spins, an ion's moment is under half of its size here, so that difference isn't a coupling of the spins, and isn't counted as one.", "Band gap (PBE+D3): none, as the valence and conduction bands overlap, by at least 0.17 eV. The density of states at the Fermi level, averaged over about 0.1 eV, is 0.15 per eV per atom. Its spin polarisation is 7%, in favour of the majority spin. It is on the verge of being a half-metal, and isn't counted as one: the majority spin has a gap of 0.60 eV, with the Fermi level within 0.05 eV of its lower edge."], "on_the_method": {"caveats": ["D3's coefficients for Fe aren't steady in this crystal. As its lengths go from 85% to 102%, their change moves D3's energy by 20 meV per atom, by the program s-dftd3. In our tests of HSE06+D3, crystals in which it moved by over 8 meV per atom typically came out 2% larger in volume than in r²SCAN+rVV10, and others 3% smaller. So this cell and its energy may be false.", "D3's coefficients change steeply with this crystal's size, which may have given it a false cell, energy, modulus or magnetic order."]}}, "run_times": {"this_calculation": ["The learned potential PET-OMat, first guess at the structure, which DFT may not use (64 atoms): 13 s on 4 vCPUs (Intel Xeon).", "PBE+D3 single point, 2 runs (64 atoms): 31 s (50 k-points, light settings) and 78 s (16 k-points, spin-polarised) on 4 vCPUs (AMD EPYC).", "PBE+D3 single point, 102 runs (spin-polarised): from 17 s to 5.9 min (both of those: 64 atoms, 50 k-points, light settings) on 16 vCPUs, summing to 2.3 h.", "PBE+D3 relaxation, 8 runs (64 atoms, 98 k-points, spin-polarised): from 58 s (5 steps) to 4.8 min (8 steps) on 16 vCPUs, summing to 18 min.", "PBE+D3 single point, 4 runs (64 atoms, 50 k-points, spin-polarised, light settings): 4.8 to 9.2 min each on 32 vCPUs (AMD EPYC), summing to 26 min.", "PBE+D3 single point, 3 runs (64 atoms, spin-polarised): from 2.6 min (50 k-points, light settings) to 11 min (16 k-points) on 16 vCPUs, summing to 22 min.", "PBE+D3 relaxation, with its SCF unconverged, 2 runs (spin-polarised): 3.4 min (64 atoms, 98 k-points) and 36 min (128 atoms, 49 k-points, 2 steps) on 16 vCPUs (AMD EPYC).", "PBE+D3 relaxation, 2 runs (spin-polarised): 31 min (64 atoms, 98 k-points, 5 steps) and 17 h (128 atoms, 49 k-points, 20 steps) on 32 vCPUs (AMD EPYC).", "PBE+D3 single point, with its SCF unconverged, 2 runs (64 atoms, 50 k-points, spin-polarised, light settings): 2.4 to 2.6 min each on 16 vCPUs (AMD EPYC).", "PBE+D3 single point, with its SCF unconverged (64 atoms, 16 k-points, spin-polarised): 13 min on 4 vCPUs (Intel Xeon).", "PBE+D3 single point with band energies, 3 runs (64 atoms, 243 k-points, spin-polarised): from 87 s (bands at 3 k-points) to 2.2 min (bands at 56 k-points) on 16 vCPUs (Intel Xeon), summing to 5.4 min.", "s-dftd3, D3 dispersion energies at several volumes (64 atoms): 2 s on 4 vCPUs (AMD EPYC).", "Together these used 632 vCPU-hours."]}}